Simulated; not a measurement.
{"material": "amorphous SiO₂/largely crystalline HfO₂ with an oxide layer of 50% Mg and 50% W, at 3.6×10¹⁴ cations/cm²", "family": "thinner and thicker dipole layers between amorphous silica and largely crystalline hafnia", "design": {"dopant": "Mg", "codopant": "W", "share": 50, "cations": 4}, "added_cations_1e14_per_cm2": {"Mg": 1.81, "W": 1.81}, "method": "Learned potentials made this structure. NEP89 quenched the two films, and PET-MAD relaxed them, and then, with every mass set to 25 u, melted the middle of the stack at 5000 K, held it at 3200 K for 4.5 ps, cooled it to 1400 K in 9 ps and then to 100 K, and relaxed it. r²SCAN at 500 eV (PAW, Γ point, dipole correction) then relaxed it for up to 12 steps, towards 0.12 eV/Å. Atoms tagged 0 stayed where the potentials put them, and those tagged 2 moved as one body. The undoped stacks' and crystalline oxides' values were calculated beforehand in the DFT code, with the same PAW files. A threshold shift is the vacuum step of a blank, which is the same stack with a layer of HfO₂, less this stack's. The blank's layer has as many cations as this one. What HSE06 adds to the blank is taken from a blank with eight. No cell was tested for whether bonds still join the silica to the hafnia.", "check_against_measurements": "At this dose the method failed its check. With La, Al and Y, mean shifts from the blank were 0.165 V off, where predicting no shift gives 0.166, though the three came out in the measured order. From the stack with no layer, which wasn't the check's zero, they were 0.05 V off. The measured values were interpolated or scaled from other doses, and the other elements and quantities are unchecked at this one. Measured with Mg alone, in other stacks: −0.2 V (Ritzenthaler et al., ICICDT 2015) and −0.5 V (Sato et al., VLSI Symposium 2008), both at unknown doses. No measured shift was compared for W.", "limits": "There is no silicon channel, gate metal or fixed charge, and the layer was put at the interface by hand. The potentials have no explicit long-range electrostatics. PET-MAD's energies favour large dipoles more than r²SCAN's do, so it probably exaggerates differences between layers. The slab's free faces can set its gap. The melt's height is fixed by an assumed volume for each oxide, which the added thickness mostly repeats.", "note": "This is one small glass. Its step scatters from glass to glass by 0.6 to 1.2 V, depending on the layer, so only the mean of many is a prediction. A state's shares are as the DFT code divides it among the atoms, and another division would give other shares.", "zero_of_the_shifts": "The blank only adds HfO₂ to HfO₂, which should shift nothing, yet its vacuum step lies 0.21 ± 0.05 V from that of the stack with no layer, for an unknown cause. So the zero of these shifts is unsure by about that much, and those from the blank were mostly more negative than the measured ones.", "threshold_shift_of_all_cells_V": {"mean": -0.209, "standard_error": 0.069, "cells": 128, "mean_from_the_stack_with_no_layer": 0.004}, "r2SCAN": {"vacuum_step_hafnia_less_silica_eV": -0.931, "slab_gap_eV": 2.914, "highest_filled_state_shares": {"O": 0.96, "Si": 0.0, "Hf": 0.04, "W": 0.0, "Mg": 0.0}, "lowest_empty_state_shares": {"O": 0.4, "Si": 0.01, "Hf": 0.07, "W": 0.52, "Mg": 0.0}, "threshold_shift_V": -0.948, "largest_force_left_eV_per_angstrom": 0.116, "dopants": {"Mg": {"effective_coordination_number": 3.7, "oxygen_bond_angstrom": 2.012, "share_of_its_oxygens_on_Si": 0.12, "share_of_its_oxygens_on_Hf": 0.75}, "W": {"effective_coordination_number": 3.89, "oxygen_bond_angstrom": 1.783, "share_of_its_oxygens_on_Si": 0.12, "share_of_its_oxygens_on_Hf": 0.62}}, "Si_O_Si_bridges": 41, "oxygens_on_one_Si": 14, "O_O_bonds": 0}, "structure_from_the_learned_potentials": {"cell_angstrom": [10.5, 10.5, 28.0], "elements": "O Si Si O O Si Si O O Si O O O O O O Si Si O O O O O Si O O O O O Si O O Si Si Si O O O O O Si O Si O O Si O Si O O O O O O Si Si Si O Si O Si O O O O O Si Si Si O O O O O Hf O O O O O Hf O Hf O Hf O O O O Hf O O O O O Hf O Hf Hf O Hf O O Hf Hf O O O O Hf O O Hf O O Hf Hf O Hf Hf O Hf Hf O O O Hf O O O O Hf O Hf O O Hf Hf O O O O O O O W O O W Mg O O O Mg O O", "tags": "100010010110110111110011000011111010011100101100100110011100101100100111222212212121221211222221122221211212112212211212111111212112211222111111111111111111", "positions_angstrom": [[3.082, 1.393, 9.617], [0.858, 0.258, 6.59], [0.683, 7.931, 6.243], [0.767, 7.976, 7.873], [6.619, 5.641, 13.926], [5.648, 7.048, 6.497], [1.409, 3.101, 6.656], [6.256, 6.12, 11.134], [6.904, 7.275, 5.445], [4.018, 2.49, 14.299], [0.434, 7.712, 11.862], [8.52, 2.298, 8.118], [5.323, 1.56, 14.516], [6.7, 0.652, 11.856], [2.857, 6.079, 7.962], [2.869, 2.108, 15.426], [1.836, 1.973, 12.325], [6.192, 1.546, 15.947], [8.347, 7.731, 11.112], [2.234, 9.184, 9.938], [10.346, 3.455, 6.397], [1.143, 9.414, 5.709], [4.179, 4.045, 14.745], [9.725, 8.522, 11.247], [4.306, 6.373, 5.841], [8.108, 4.556, 6.896], [7.948, 8.412, 7.529], [8.141, 2.042, 5.645], [9.254, 9.618, 12.389], [7.448, 2.492, 9.329], [6.945, 3.276, 12.779], [1.727, 5.778, 10.471], [4.93, 6.935, 11.624], [8.178, 8.204, 5.909], [5.939, 0.226, 10.471], [1.36, 10.481, 8.113], [1.685, 6.778, 5.715], [3.36, 2.359, 12.841], [4.451, 10.336, 10.931], [2.935, 9.856, 14.642], [8.206, 0.493, 6.198], [6.148, 6.028, 7.645], [7.689, 4.661, 13.252], [6.993, 0.261, 7.293], [1.531, 2.901, 11.027], [2.916, 0.049, 10.517], [1.627, 2.932, 8.243], [8.802, 3.104, 6.722], [10.08, 9.292, 9.873], [5.395, 8.51, 7.226], [6.852, 3.969, 9.148], [8.502, 5.27, 11.972], [4.038, 6.795, 10.246], [9.749, 0.4, 6.713], [2.838, 5.842, 6.368], [2.434, 2.872, 9.635], [7.832, 6.239, 10.847], [6.469, 9.474, 9.557], [6.639, 9.308, 7.962], [1.596, 1.596, 6.022], [7.673, 1.946, 12.136], [2.412, 4.269, 6.083], [5.267, 8.306, 12.315], [6.154, 1.518, 9.498], [9.667, 7.594, 5.719], [8.064, 9.692, 5.204], [3.04, 5.704, 9.54], [0.899, 9.18, 8.964], [7.376, 5.182, 8.214], [8.276, 5.985, 9.297], [8.302, 2.347, 10.697], [3.489, 4.114, 9.627], [4.726, 6.482, 20.985], [4.396, 8.232, 22.796], [3.248, 9.982, 22.37], [7.205, 4.732, 22.75], [7.773, 1.7, 15.655], [9.649, 8.235, 22.793], [7.248, 9.986, 20.79], [0.511, 4.38, 16.063], [0.584, 1.232, 21.264], [5.895, 8.252, 18.974], [5.841, 4.731, 21.271], [5.983, 6.171, 16.675], [3.251, 2.982, 22.368], [1.953, 4.738, 22.746], [0.421, 4.767, 19.091], [7.254, 6.476, 20.788], [7.535, 8.389, 16.837], [4.988, 10.127, 18.377], [4.724, 2.982, 20.977], [4.722, 9.985, 20.985], [9.975, 6.486, 20.98], [1.952, 1.232, 22.736], [9.648, 4.738, 22.796], [1.79, 9.995, 18.622], [2.381, 3.437, 17.909], [8.504, 6.482, 22.373], [5.839, 1.234, 21.275], [9.646, 1.228, 22.791], [8.502, 2.983, 22.378], [3.403, 8.866, 17.821], [1.998, 2.986, 20.784], [0.208, 2.93, 18.107], [2.483, 4.12, 16.138], [7.254, 2.983, 20.792], [0.657, 1.213, 19.066], [9.974, 2.986, 20.988], [5.94, 1.305, 19.175], [6.884, 3.065, 18.616], [9.968, 9.982, 20.975], [7.207, 8.232, 22.742], [1.842, 6.405, 12.359], [1.998, 9.979, 20.783], [2.003, 6.482, 20.783], [9.406, 2.43, 14.859], [4.897, 6.032, 14.816], [4.393, 1.237, 22.796], [1.468, 0.561, 15.186], [3.25, 6.481, 22.371], [3.379, 0.782, 18.727], [2.63, 8.142, 15.908], [10.442, 6.584, 18.514], [5.962, 4.659, 19.151], [8.487, 6.342, 18.244], [1.976, 0.433, 11.798], [0.589, 4.736, 21.269], [1.517, 7.381, 14.329], [1.955, 8.234, 22.74], [3.935, 6.166, 12.783], [9.901, 10.347, 14.943], [8.502, 9.982, 22.372], [7.205, 1.236, 22.751], [0.056, 6.053, 14.918], [0.633, 8.335, 19.15], [4.395, 4.728, 22.791], [0.588, 8.236, 21.265], [5.837, 8.234, 21.272], [9.097, 7.533, 14.462], [1.311, 9.737, 16.681], [0.265, 1.88, 16.327], [8.771, 3.16, 18.025], [4.514, 7.939, 15.131], [8.881, 4.365, 14.383], [5.706, 0.15, 16.636], [6.905, 7.158, 17.83], [0.981, 5.063, 13.435], [8.822, 1.594, 13.174], [8.766, 9.26, 14.098], [4.983, 9.4, 13.891], [0.607, 6.95, 16.709], [0.856, 1.919, 13.627], [3.164, 5.994, 16.102], [3.41, 2.654, 19.316], [5.811, 2.795, 16.896], [7.07, 9.613, 14.28]]}, "structure_after_r2SCAN": {"cell_angstrom": [10.5, 10.5, 28.0], "elements": "O Si Si O O Si Si O O Si O O O O O O Si Si O O O O O Si O O O O O Si O O Si Si Si O O O O O Si O Si O O Si O Si O O O O O O Si Si Si O Si O Si O O O O O Si Si Si O O O O O Hf O O O O O Hf O Hf O Hf O O O O Hf O O O O O Hf O Hf Hf O Hf O O Hf Hf O O O O Hf O O Hf O O Hf Hf O Hf Hf O Hf Hf O O O Hf O O O O Hf O Hf O O Hf Hf O O O O O O O W O O W Mg O O O Mg O O", "tags": "100010010110110111110011000011111010011100101100100110011100101100100111222212212121221211222221122221211212112212211212111111212112211222111111111111111111", "positions_angstrom": [[3.137, 1.344, 9.552], [0.858, 0.258, 6.59], [0.683, 7.931, 6.243], [0.767, 7.976, 7.873], [6.816, 5.563, 13.901], [5.648, 7.048, 6.497], [1.409, 3.101, 6.656], [6.358, 6.05, 11.124], [6.904, 7.275, 5.445], [4.228, 2.336, 14.242], [0.565, 7.634, 11.818], [8.52, 2.298, 8.118], [5.529, 1.406, 14.471], [6.82, 0.583, 11.855], [2.857, 6.079, 7.962], [3.09, 1.935, 15.369], [1.981, 1.912, 12.299], [6.414, 1.389, 15.897], [8.454, 7.639, 11.155], [2.281, 9.15, 9.885], [10.346, 3.455, 6.397], [1.143, 9.414, 5.709], [4.386, 3.892, 14.675], [9.829, 8.435, 11.258], [4.306, 6.373, 5.841], [8.108, 4.556, 6.896], [7.948, 8.412, 7.529], [8.141, 2.042, 5.645], [9.388, 9.524, 12.413], [7.467, 2.497, 9.34], [7.079, 3.181, 12.804], [1.824, 5.694, 10.468], [5.037, 6.867, 11.595], [8.178, 8.204, 5.909], [6.005, 0.199, 10.489], [1.36, 10.481, 8.113], [1.685, 6.778, 5.715], [3.534, 2.22, 12.796], [4.508, 10.319, 10.928], [3.151, 9.711, 14.586], [8.206, 0.493, 6.198], [6.148, 6.028, 7.645], [7.863, 4.555, 13.235], [6.993, 0.261, 7.293], [1.672, 2.868, 11.025], [2.981, 0.004, 10.465], [1.627, 2.932, 8.243], [8.802, 3.104, 6.722], [10.111, 9.273, 9.906], [5.395, 8.51, 7.226], [6.852, 3.969, 9.148], [8.621, 5.151, 11.916], [4.126, 6.723, 10.227], [9.749, 0.4, 6.713], [2.838, 5.842, 6.368], [2.505, 2.834, 9.593], [7.931, 6.161, 10.842], [6.515, 9.455, 9.558], [6.639, 9.308, 7.962], [1.596, 1.596, 6.022], [7.81, 1.87, 12.128], [2.412, 4.269, 6.083], [5.343, 8.256, 12.263], [6.188, 1.509, 9.534], [9.667, 7.594, 5.719], [8.064, 9.692, 5.204], [3.113, 5.649, 9.513], [0.899, 9.18, 8.964], [7.376, 5.182, 8.214], [8.324, 5.958, 9.272], [8.363, 2.326, 10.674], [3.576, 4.062, 9.541], [5.059, 6.299, 20.908], [4.729, 8.048, 22.719], [3.58, 9.799, 22.293], [7.538, 4.549, 22.672], [7.988, 1.57, 15.592], [9.982, 8.052, 22.716], [7.581, 9.802, 20.713], [0.704, 4.231, 16.002], [0.917, 1.049, 21.186], [6.133, 8.021, 18.945], [6.174, 4.548, 21.194], [6.142, 5.91, 16.66], [3.584, 2.798, 22.29], [2.286, 4.554, 22.669], [0.71, 4.586, 19.025], [7.586, 6.293, 20.711], [7.678, 8.075, 16.825], [5.282, 9.929, 18.325], [5.057, 2.799, 20.9], [5.055, 9.802, 20.908], [10.308, 6.302, 20.903], [2.284, 1.049, 22.659], [9.981, 4.554, 22.719], [2.077, 9.807, 18.562], [2.631, 3.251, 17.819], [8.837, 6.299, 22.296], [6.172, 1.051, 21.197], [9.979, 1.045, 22.714], [8.835, 2.8, 22.301], [3.666, 8.692, 17.748], [2.331, 2.803, 20.706], [0.48, 2.734, 18.072], [2.67, 3.95, 16.053], [7.587, 2.8, 20.714], [0.963, 1.026, 19.002], [10.307, 2.803, 20.91], [6.254, 1.106, 19.1], [7.176, 2.882, 18.541], [10.301, 9.799, 20.898], [7.54, 8.049, 22.664], [2.001, 6.343, 12.344], [2.331, 9.796, 20.706], [2.336, 6.298, 20.706], [9.634, 2.318, 14.817], [5.086, 5.886, 14.789], [4.726, 1.054, 22.718], [1.674, 0.404, 15.129], [3.583, 6.298, 22.294], [3.684, 0.586, 18.67], [2.839, 7.99, 15.865], [10.693, 6.395, 18.485], [6.334, 4.533, 19.067], [8.756, 6.09, 18.145], [2.044, 0.379, 11.75], [0.922, 4.553, 21.192], [1.675, 7.298, 14.286], [2.288, 8.051, 22.663], [4.086, 6.072, 12.76], [10.079, 10.244, 14.925], [8.835, 9.798, 22.295], [7.537, 1.053, 22.674], [0.247, 5.936, 14.899], [0.928, 8.145, 19.084], [4.728, 4.545, 22.713], [0.921, 8.053, 21.188], [6.169, 8.05, 21.194], [9.282, 7.412, 14.446], [1.547, 9.591, 16.627], [0.515, 1.738, 16.283], [9.046, 2.959, 17.954], [4.723, 7.785, 15.101], [9.064, 4.249, 14.341], [5.957, -0.021, 16.577], [7.1, 6.834, 17.843], [1.17, 4.972, 13.401], [9.013, 1.53, 13.108], [8.93, 9.138, 14.115], [5.148, 9.292, 13.897], [0.834, 6.795, 16.676], [1.034, 1.851, 13.622], [3.321, 5.834, 16.005], [3.702, 2.464, 19.207], [6.029, 2.623, 16.868], [7.236, 9.478, 14.295]]}, "run_times": ["melt and quench of 2 cells with the learned potential PET-MAD, 64 runs (156 atoms): 2,168 to 6,032 s each on 4 vCPUs (AMD EPYC, Intel Xeon).", "r²SCAN relaxation, 128 runs (156 atoms): 76 to 901 s each on 16 vCPUs (AMD EPYC, Intel Xeon).", "HSE06 single point, 4 runs (156 atoms): 387 to 695 s each on 16 vCPUs (AMD EPYC)."]}